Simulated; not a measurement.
{"formula": "La2NbN3", "space_group": "C2/c", "property": "plasma frequency and Fermi velocity", "method": {"name": "r²SCAN", "program": "The DFT code and BoltzTraP2 26.3.1", "known_error": "In our tests on 28 metals, its plasma frequencies missed the measured ones by 13% in the median and were mostly too high, most of all in the magnets Fe and FeSn, at 1.7 and 2.6 times the measured."}, "notes": ["BoltzTraP2 interpolated the bands from 438 irreducible k-points. The sums over the Fermi surface are at 300 K, without spin–orbit coupling. The plasma frequency is Drude's, unscreened. All electrons are taken to have one mean free path λ, which isn't calculated. Correlations that make electrons heavier are left out."], "structure": {"cell": {"a": 5.606, "b": 11.32, "c": 12.595, "beta": 94.69}, "sites": [["La", "8f", 0.2173, 0.1988, 0.3592], ["La", "8f", 0.2306, 0.1133, 0.9225], ["Nb", "8f", 0.2063, 0.4968, 0.8289], ["N", "4e", 0, 0.0061, 0.25], ["N", "4e", 0, 0.3616, 0.25], ["N", "8f", 0.1964, 0.3312, 0.8841], ["N", "8f", 0.2371, 0.0998, 0.5435]], "relaxed_in": "r²SCAN", "starting_structure": "a calculated one from the Alexandria database"}, "values": {"plasma_frequency_eV": 1.59, "rms_fermi_velocity_1e5_m_per_s": 2.86, "resistivity_times_mean_free_path_1e-16_ohm_m2": 61.3, "lowest_plasma_frequency_eV": 0.97, "highest_plasma_frequency_eV": 1.92, "resistivity_times_mean_free_path_along_best_axis_1e-16_ohm_m2": 43.4, "resistivity_times_mean_free_path_along_worst_axis_1e-16_ohm_m2": 150}, "ground_state": {"method": "r²SCAN", "program": "dft", "energy_above_hull_meV_per_atom": 21, "magnetic_order": "none"}, "notes_on_the_results": {"notes": ["The plasma frequency is 1.92 eV along b, 1.71 along a and 0.97 normal to the ab plane, with a root mean square of 1.59. On their own k-mesh, these sums have 0.20 states per eV and atom at the Fermi level.", "The resistivity times λ is 43.4 × 10⁻¹⁶ Ω m² along b, 52.0 along a and 150 normal to the ab plane, with a harmonic mean of 61.3."]}, "run_times": {"this_property": ["r²SCAN single point with band energies, 5 runs (24 atoms, 147 k-points): from 23 s (bands at 64 k-points) to 79 s (bands at 438 k-points) on 16 vCPUs (AMD EPYC), summing to 4.2 min.", "BoltzTraP2, band interpolation and Boltzmann transport, 3 runs (24 atoms, 6 bands): from 2 s (64 irreducible k-points) to 3 s (438 irreducible k-points) on 4 vCPUs (Intel Xeon), summing to 8 s.", "Together these used 68 vCPU-minutes."]}}